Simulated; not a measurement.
{"formula": "Yb3Ga8", "space_group": "Immm", "property": "Bader charges", "method": {"name": "r²SCAN, with Bader's analysis of the density", "program": "our DFT code", "known_error": "In our tests on over 100 crystals, our DFT code's and VASP's mean charges of an element differed by 0.01 e in the median, and by about 0.3 e at most, in perchlorates, where our DFT code's match a calculation with all the electrons."}, "notes": ["Sites are numbered by element in the order of the structure's list, and are given only where an element's atoms differ by 0.05 e or more.", "A Bader charge is not an oxidation state: in a salt it's usually smaller, and in an alloy it also counts how the atoms share the space.", "Our own script averages the atoms' charges, and gives any maximum of the density on a bond between two like atoms of a non-metal or metalloid to those atoms.", "Electrons between the atoms, as in an electride, count as an atom's unless the density has a maximum there.", "The values leave out spin–orbit coupling.", "The remaining notes are on the crystal's structure and ground state.", "r²SCAN binds trivalent Yb too weakly, by about 0.6 eV for each Yb atom beyond its usual error, and divalent YbCl₂ by 0.4, in our tests against measurement. It also puts Yb's filled 4f levels too high, which narrows the gap of a compound of divalent Yb or closes it."], "caution": "The crystal's structure or ground state is in some doubt; see the notes after the results.", "structure": {"cell": {"a": 4.122, "b": 4.26, "c": 25.311}, "sites": [["Yb", "2a", 0, 0, 0], ["Yb", "4j", 0.5, 0, 0.3544], ["Ga", "4i", 0, 0, 0.2515], ["Ga", "4i", 0, 0, 0.452], ["Ga", "4j", 0.5, 0, 0.0943], ["Ga", "4j", 0.5, 0, 0.1902]], "relaxed_in": "r²SCAN", "starting_structure": "a calculated one from the Materials Project"}, "values": {"mean_charges_e": {"Yb": 1.39, "Ga": -0.52}, "charges_of_unlike_sites_e": {"Ga1": -0.23, "Ga2": -0.66, "Ga3": -0.7, "Ga4": -0.5}, "mean_basin_volumes_Å3": {"Yb": 17.5, "Ga": 21.2}}, "ground_state": {"method": "r²SCAN", "program": "our DFT code", "energy_above_hull_meV_per_atom": 12, "magnetic_order": "none"}, "notes_on_the_results": {"notes": ["The remaining notes are on the crystal's structure and ground state.", "Spin–orbit coupling takes the ground state's density of states at the Fermi level from 0.58 to 1.73 per eV per atom. So large a change may come from a sharp peak, and is then unreliable."]}, "run_times": {"this_property": ["Our DFT code, r²SCAN single point with Bader charges (11 atoms, 400 k-points): 93 s on 4 vCPUs (AMD EPYC)."]}}